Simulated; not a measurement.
{"formula": "KFeO2", "space_group": "Pbca", "property": "relaxed structure and ground state", "method": {"name": "r²SCAN", "program": "VASP 6.6.1", "in_general": "The crystal is relaxed with density functional theory in VASP, a plane-wave PAW code, using r²SCAN, a meta-GGA functional, with spin. DFT starts from a learned potential's guess (PET-MAD or PET-OMat) where that lies near the starting structure, and from the starting structure too where the guess goes far. A few collinear magnetic orders are tried wherever a moment survives, and the relaxation keeps the starting symmetry unless such an order lowers it. All this is at 0 K, for perfectly ordered crystals, without zero-point energy, spin–orbit coupling, a Hubbard U or long-range dispersion forces. VASP gives the energies, forces and stresses, and our own optimiser moves the atoms and the cell, with the stress corrected for the finite cutoff."}, "structure": {"cell": {"a": 5.56, "b": 11.166, "c": 15.896}, "sites": [["K", "8c", 0.2017, 0.2341, 0.1831], ["K", "8c", 0.2413, 0.0151, 0.5607], ["Fe", "8c", 0.2189, 0.2359, 0.435], ["Fe", "8c", 0.2641, 0.5087, 0.8105], ["O", "8c", 0.0562, 0.5221, 0.2146], ["O", "8c", 0.0721, 0.6994, 0.014], ["O", "8c", 0.1472, 0.5923, 0.3982], ["O", "8c", 0.1776, 0.1661, 0.8422]], "relaxed_in": "r²SCAN", "starting_structure": "a measured one from the Crystallography Open Database", "before_relaxation": {"space_group": "Pbca", "cell": {"a": 5.577, "b": 11.227, "c": 15.89}, "sites": [["K", "8c", 0.184, 0.238, 0.18], ["K", "8c", 0.242, 0.008, 0.572], ["Fe", "8c", 0.215, 0.237, 0.435], ["Fe", "8c", 0.243, 0.506, 0.817], ["O", "8c", 0.068, 0.519, 0.216], ["O", "8c", 0.091, 0.711, 0.017], ["O", "8c", 0.157, 0.584, 0.404], ["O", "8c", 0.218, 0.169, 0.839]]}}, "values": {"volume_Å3_per_atom": 15.42, "density_g_per_cm3": 3.42, "formation_energy_eV_per_atom": -1.819, "cohesive_energy_eV_per_atom": 4.6, "band_gap_eV": 2.77, "least_direct_gap_eV": 2.77, "magnetic_order": "antiferromagnetic", "net_spin_moment_μB_per_formula_unit": 0.0, "largest_atomic_spin_moment_μB": 3.5}, "measured": ["Measured at an unlisted temperature: a = 5.577 Å, b = 11.227 Å and c = 15.890 Å (Tomkowicz and Szytuła, Journal of Physics and Chemistry of Solids 38, 1117, 1977; COD 1530885). The relaxed volume is 0.8% smaller. In the measured cell, the relaxed fractional coordinates put every atom within 0.24 Å of its measured place. One K atom's 2 nearest K in the measured crystal lie at a mean of 3.31 Å, and in the relaxed one the same atoms lie at a mean of 3.41 Å. Either the calculation or the measurement may be at fault, since published coordinates are often much less sure than the cell."], "notes_on_the_results": {"notes": ["Relaxed KFeO₂: space group Pbca, 64 atoms in the primitive cell, 15.42 Å³ per atom, 3.42 g/cm³", "Neighbours: K1 has 8 O at 2.77 to 3.35 Å and 1 Fe at 3.28 Å [1 more O at 3.56 Å]. K2 has 6 O (5 at 2.64 to 2.95 and 1 at 3.33 Å), 1 Fe at 3.18 Å and 4 K at 3.32 to 3.48 Å [1 more O at 3.43 Å]. Fe1 and Fe2 have 4 O at 1.85 to 1.86 Å [FeO₄ tetrahedron, angles 107 to 114°]. O1 has 2 Fe at 1.86 Å (131° apart) and 4 K (2 at 2.69 to 2.77 and 2 at 3.21 to 3.35 Å). O2 and O3 have 2 Fe at 1.85 to 1.86 Å (131 to 139° apart) and 3 K at 2.64 to 2.99 Å. O4 has 2 Fe at 1.85 and 1.86 Å (139° apart) and 4 K at 2.77 to 3.33 Å. The shortest Fe–Fe distance is 3.38 Å.", "DFT ends in this structure both from the starting structure and from a learned potential's guess.", "Formation energy: −1.819 eV per atom, from bcc K (space group Im-3m), ferromagnetic bcc Fe (space group Im-3m) and O₂ molecules.", "Cohesive energy: 4.60 eV per atom, from free atoms. The elements' own are K 0.85, Fe 4.66, O 2.81.", "Magnetism: antiferromagnetic, with no net moment. Spins are opposed in all of the Fe2–Fe2 pairs at 3.38 Å and in all of the Fe1–Fe2 pairs at 3.38 Å. The spins form alternating (120) layers, 2.0 Å apart. The moments within atomic spheres, whose radii are about 0.4 of each atom's shortest bond and so grow with it, are Fe1 ±3.49, Fe2 ±3.50 μB. A doubled cell would be over our limit of 80 atoms, so spins that are one cell apart were parallel in every start.", "This is the lowest state found from nine collinear starts. On the structure relaxed from parallel spins, rougher runs with fewer k-points give the states these energies in meV per Fe, by the share of pairs that are opposed: this order (all of Fe2–Fe2 at 3.40 Å, all of Fe1–Fe2 at 3.40 Å, all at 3.48 Å and all of Fe1–Fe1 at 3.51 Å), −415; all of Fe2–Fe2 at 3.40 Å, none of Fe1–Fe2 at 3.40 Å, all at 3.48 Å and all of Fe1–Fe1 at 3.51 Å, −321; all of Fe2–Fe2 at 3.40 Å, all of Fe1–Fe2 at 3.40 Å, none at 3.48 Å and all of Fe1–Fe1 at 3.51 Å, −318; parallel, 0. With each relaxed and with the full k-points, this state lies 449 meV per Fe below parallel spins. The list leaves out further states, from −317 up.", "Band gap (r²SCAN): 2.77 eV, direct, at the zone-boundary point k = (0.5, 0, 0). Here k is in the reciprocal axes of the conventional cell."]}, "run_times": {"this_calculation": ["The learned potential PET-OMat, first guess at the structure, which DFT may not use (64 atoms): 15 s on 4 vCPUs (AMD EPYC).", "VASP, r²SCAN single point, 12 runs (64 atoms, spin-polarised): from 19 min (6 k-points, light settings) to 1.9 h (30 k-points) on 16 vCPUs, summing to 7.9 h.", "VASP, r²SCAN single point (64 atoms, 6 k-points, light settings): 77 min on 4 vCPUs (Intel Xeon).", "The learned potential PET-OMat, finite-difference Hessian to precondition DFT's relaxation, 4 runs (64 atoms): 13 to 18 s each on 4 vCPUs (Intel Xeon), summing to 60 s.", "VASP, r²SCAN relaxation, 4 runs (64 atoms, 6 k-points, spin-polarised): from 91 min (5 steps) to 4.2 h (9 steps) on 32 vCPUs (AMD EPYC), summing to 9.3 h.", "VASP, r²SCAN single point with band energies (64 atoms, 30 k-points, bands at 98 k-points, spin-polarised): 8.6 h on 32 vCPUs (AMD EPYC).", "Together these used 705 vCPU-hours."]}}